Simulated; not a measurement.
{"formula": "Ba2YBiO6", "space_group": "Fm-3m", "property": "phonon spectrum", "method": {"name": "harmonic phonons by finite displacements in r²SCAN", "program": "Our DFT code for the forces and phonopy 4.13 for the interpolation, with our own scripts for the force constants and sums", "known_error": "In our tests of r²SCAN, 11 of 136 crystals with a measured structure had an imaginary mode, and in 7 crystals whose lowest mode was at 20i to 73i cm⁻¹, VASP's lay within 9 cm⁻¹ of it."}, "notes": ["The force constants are from frozen waves at 6 distinct wavevectors, on a superlattice that is at least 17 Å across.", "The LO–TO splitting is from Born charges and ε∞ found by perturbation theory in our DFT code with r²SCAN.", "The zone's boundary is listed only where a wave doubles the cell.", "The dispersion's lines are in the reciprocal axes of the conventional cell, and run from Γ up to the wave that doubles the primitive cell. A point with * is interpolated, which is least sure for the lowest branches, and can make a real mode imaginary. At ζ = 0 the longitudinal modes have their shift for that direction.", "A negative frequency is an imaginary one.", "The vibrations are calculated without spin–orbit coupling, which can shift them with such heavy atoms.", "The remaining notes are on the crystal's structure and ground state.", "A real form can lie above another if it is made at high pressure or temperature. DFT can also misrank two forms, as r²SCAN puts rutile above anatase, and hcp Co above bcc.", "The gap in r²SCAN is typically 20 to 30% too narrow, by our tests."], "caution": "Some of these results are doubtful; see the notes after them.", "values": {"has_imaginary_modes": true, "most_imaginary_frequency_cm-1": -103, "most_imaginary_at": "Γ", "highest_frequency_cm-1": 719, "optical_frequencies_at_gamma_cm-1": [-103, -103, -103, 80, 80, 80, 83, 83, 83, 181, 181, 181, 215, 215, 215, 252, 252, 252, 322, 322, 322, 549, 549, 577, 577, 577, 719], "frequencies_at_zone_boundary_cm-1": {"X": [-72, 66, 66, 67, 69, 69, 92, 92, 121, 123, 181, 181, 188, 188, 197, 215, 215, 215, 263, 263, 295, 295, 364, 381, 551, 573, 575, 575, 676, 713], "L": [68, 68, 70, 70, 70, 82, 83, 94, 94, 108, 108, 142, 153, 209, 217, 217, 218, 218, 270, 270, 292, 292, 358, 362, 531, 531, 584, 584, 691, 712]}, "dispersion_cm-1": {"(ζ, 0, 0)": {"ζ = 0": [-103, -103, -103, 0, 0, 0, 80, 80, 83, 83, 83, 121, 181, 181, 181, 215, 215, 246, 252, 252, 322, 322, 322, 354, 549, 549, 577, 577, 676, 719], "ζ = 1/2": [-89, 47, 47, 71, 71, 76, 84, 84, 88, 88, 93, 146, 195, 195, 199, 206, 214, 214, 257, 257, 311, 311, 344, 367, 550, 556, 576, 576, 676, 716], "ζ = 1": [-72, 66, 66, 67, 69, 69, 92, 92, 121, 123, 181, 181, 188, 188, 197, 215, 215, 215, 263, 263, 295, 295, 364, 381, 551, 573, 575, 575, 676, 713]}, "(ζ, ζ, 0)": {"ζ = 0": [-103, -103, -103, 0, 0, 0, 80, 80, 83, 83, 83, 121, 181, 181, 181, 215, 215, 246, 252, 252, 322, 322, 322, 354, 549, 549, 577, 577, 676, 719], "ζ = 1/2": [60, 63, 65, 69, 75, 80, 88, 92, 99, 103, 109, 143, 168, 202, 207, 215, 217, 242, 258, 259, 295, 300, 357, 367, 531, 555, 575, 584, 686, 713], "ζ = 1": [-72, 66, 66, 67, 69, 69, 92, 92, 121, 123, 181, 181, 188, 188, 197, 215, 215, 215, 263, 263, 295, 295, 364, 381, 551, 573, 575, 575, 676, 713]}, "(ζ, ζ, ζ)": {"ζ = 0": [-103, -103, -103, 0, 0, 0, 80, 80, 83, 83, 83, 121, 181, 181, 181, 215, 215, 246, 252, 252, 322, 322, 322, 354, 549, 549, 577, 577, 676, 719], "ζ = 1/4*": [-67, -31, -31, 49, 49, 77, 79, 79, 84, 94, 94, 119, 167, 200, 200, 223, 223, 232, 248, 248, 314, 314, 338, 362, 543, 543, 579, 579, 683, 716], "ζ = 1/2": [68, 68, 70, 70, 70, 82, 83, 94, 94, 108, 108, 142, 153, 209, 217, 217, 218, 218, 270, 270, 292, 292, 358, 362, 531, 531, 584, 584, 691, 712]}}, "density_of_states": {"bin_width_cm-1": 40, "percent_of_modes": [1, 17, 14, 6, 7, 12, 8, 7, 2, 5, 0, 0, 0, 6, 8, 0, 1, 6], "percent_imaginary": 2.2}, "mean_frequency_cm-1": null, "zero_point_energy_meV_per_atom": null, "vibrational_entropy_J_per_K_mol_atoms": null, "isochoric_heat_capacity_J_per_K_mol_atoms": null}, "structure": {"cell": {"a": 8.604}, "sites": [["Ba", "8c", 0.25, 0.25, 0.25], ["Y", "4a", 0, 0, 0], ["Bi", "4b", 0.5, 0.5, 0.5], ["O", "24e", 0.2571, 0, 0]], "relaxed_in": "r²SCAN", "starting_structure": "a measured one from the Crystallography Open Database"}, "ground_state": {"method": "r²SCAN", "program": "our DFT code", "energy_above_hull_meV_per_atom": 7, "magnetic_order": "none"}, "notes_on_the_results": {"notes": ["There are imaginary modes at 3 of the 6 wavevectors that were calculated. The lowest calculated mode is 103i cm⁻¹ at Γ. It has 100% of its kinetic energy on O. O moves furthest. So the crystal would distort at 0 K, unless zero-point motion prevents it. Heat can make such a structure stable, which harmonic phonons can't show.", "The optical frequencies at Γ are without the shift of the longitudinal modes, which takes none above the highest.", "The sums over the modes don't count as values, since they need every mode to be real. With every imaginary mode, which is 2.2% of all, taken as a real one of the same size, the sums over the zone give a mean frequency of 259 cm⁻¹, a zero-point energy of 48.3 meV per atom, and at 298 K an entropy of 29.1 and a heat capacity of 21.1 J/(K·mol of atoms). The lowest gap in the spectrum runs from 381 to 531 cm⁻¹.", "The remaining notes are on the crystal's structure and ground state.", "The crystal lies 7 meV per atom above another structure of this formula, one built by analogy with a form of Ba₂TbBiO₆, in space group C2/m."]}, "run_times": {"this_property": ["Our DFT code, r²SCAN single point, 5 runs (10 atoms, 128 k-points): 7 to 23 s each on 4 vCPUs (AMD EPYC), summing to 92 s.", "Our DFT code, r²SCAN single point, 20 runs: from 12 s (20 atoms, 64 k-points) to 81 s (40 atoms, 32 k-points) on 16 vCPUs, summing to 8.5 min.", "Our DFT code, r²SCAN DFPT permittivity and Born charges with their ground state (10 atoms, 5×5×5 k-mesh, further k-points of its own for the field's response): 17 s on 4 vCPUs (AMD EPYC).", "phonopy, phonon spectrum and thermal properties from given force constants (10 atoms): 2 s on 4 vCPUs (AMD EPYC).", "phonopy, phonon density of states from given force constants (10 atoms): 3 s on 4 vCPUs (AMD EPYC).", "phonopy, phonon dispersion from given force constants (10 atoms): 2 s on 4 vCPUs (AMD EPYC).", "Together these used 2.4 vCPU-hours."]}}